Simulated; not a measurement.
{"formula": "Ba3LaBiS6", "space_group": "R-3c", "property": "refractive index and optical absorption", "method": {"name": "r²SCAN+rVV10 by independent particles, moved to HSE06's gap, without excitons, local fields, phonons or spin–orbit coupling", "program": "dft", "known_error": "In our tests on 54 crystals with direct gaps over 1.2 eV, it missed the refractive index measured below the gap by 3% on average, while Abbe numbers were about a quarter too high, and absorption near the edge was often only half the measured."}, "notes": ["If p, d or f levels of Bi form a band edge, spin–orbit coupling mixes them, which can brighten a weak or forbidden transition, though not one that parity forbids. r²SCAN+rVV10 misplaces the f levels of La, so the transitions from or to them are unreliable.", "The onsets share the error of HSE06's gap. In our tests on 56 compounds of Tl, Pb or Bi, HSE06 without spin–orbit coupling missed the measured gap by 0.5 eV on average, and was usually too wide.", "The remaining notes are on the crystal's structure and ground state.", "Without spin–orbit coupling, the gap in r²SCAN+rVV10 of a compound of Pb, Bi or Po can be far wider than the real one, as it is in PbTe and Bi₂Te₃.", "With spin–orbit coupling a gap in r²SCAN+rVV10 is usually too narrow, so it needn't be nearer the real one than the gap without."], "caution": "Some of these results are doubtful; see the notes after them.", "structure": {"cell": {"a": 12.252, "c": 14.537}, "sites": [["Ba", "18e", 0.3806, 0, 0.25], ["La", "6a", 0, 0, 0.25], ["Bi", "6b", 0, 0, 0], ["S", "36f", 0.0273, 0.1911, 0.3822]], "relaxed_in": "r²SCAN+rVV10", "starting_structure": "a guess, made by putting other elements into another crystal's structure, and relaxing or resizing it with learned potentials"}, "values": {"refractive_index_at_long_wavelengths": 2.48, "electronic_permittivity": 6.14, "refractive_index_at_589_nm": 2.65, "refractive_index_at_589_nm_by_polarisation": {"across c": 2.6, "along c": 2.74}, "birefringence_at_long_wavelengths": 0.113, "birefringence_at_589_nm": 0.14, "abbe_number": 11, "onset_of_direct_absorption_at_1_per_μm_eV": 3.11, "onset_above_band_gap_eV": 0.3, "onset_of_direct_absorption_at_10_per_μm_eV": 3.67, "direct_absorption_at_589_nm_per_μm": 0, "efficiency_of_an_ideal_solar_cell_0.5_μm_thick_by_direct_absorption_percent": 3.3}, "ground_state": {"method": "r²SCAN+rVV10", "program": "dft", "energy_above_hull_meV_per_atom": 0, "magnetic_order": "none"}, "notes_on_the_results": {"notes": ["Every transition is moved up by 0.49 eV, which makes the least direct gap 2.80 eV, as in HSE06. That is also its band gap.", "The transition across r²SCAN+rVV10's least direct gap, at Γ, is weak: its Kane energy 2|p|²/m is 0.05 eV, as a mean over polarisations (0.00 across c and 0.16 along c). The first transition at that point whose mean Kane energy is 1 eV or more lies 1.68 eV higher.", "Direct absorption that is under 1 per μm, but can still matter in a thick piece, begins at the least direct gap of 2.80 eV.", "The polarisations' onsets lie close together: their spread, from where one reaches 1 per μm to where all do, is 0.02 eV.", "Up to 10 eV, the mean ε₂, smoothed, has peaks of 12 at 5.1 eV and 7.7 at 7.0 eV.", "Sunlight (AM1.5G) offers 3.1 mA/cm² above the band gap of 2.80 eV, of which a film 500 nm thick on a mirror, with no reflection at its front, absorbs 1.5. With only the radiative loss of a perfect absorber with that gap, a film's efficiency would be 3.3%.", "Spin–orbit coupling, which is left out, narrows the least direct gap by 0.24 eV, and may move the onsets by as much. The Abbe number would be lower, with the edge so near to blue light."]}, "run_times": {"this_property": ["HSE06 single point with band energies (22 atoms, 3×3×3 k-mesh, bands at 5 k-points): 71 s on 16 vCPUs (AMD EPYC).", "r²SCAN+rVV10 single point with independent-particle optics, 2 runs (22 atoms, 32 k-points): 48 s (1 k-point for the optics, 95 empty bands) and 27 min (165 empty bands) on 4 vCPUs (AMD EPYC).", "Together these used 2.1 vCPU-hours."]}}